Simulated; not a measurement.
{"formula": "Li2CaPbF8", "space_group": "I-4", "property": "Bader charges", "method": {"name": "r²SCAN, with Bader's analysis of the density", "program": "our DFT code", "known_error": "In our tests on over 100 crystals, our DFT code's and VASP's mean charges of an element differed by 0.01 e in the median, and by about 0.3 e at most, in perchlorates, where our DFT code's match a calculation with all the electrons."}, "notes": ["A Bader charge is not an oxidation state: in a salt it's usually smaller, and in an alloy it also counts how the atoms share the space.", "Our own script averages the atoms' charges, and gives any maximum of the density on a bond between two like atoms of a non-metal or metalloid to those atoms.", "The values leave out spin–orbit coupling.", "The remaining notes are on the crystal's structure and ground state.", "The gap of a halide in r²SCAN is typically 25 to 35% too narrow, by our tests."], "structure": {"cell": {"a": 5.14, "c": 10.65}, "sites": [["Li", "2a", 0, 0, 0], ["Li", "2c", 0, 0.5, 0.25], ["Ca", "2b", 0, 0, 0.5], ["Pb", "2d", 0, 0.5, 0.75], ["F", "8g", 0.1529, 0.2817, 0.9124], ["F", "8g", 0.1785, 0.7807, 0.3246]], "relaxed_in": "r²SCAN", "starting_structure": "a calculated one from the Alexandria database"}, "values": {"mean_charges_e": {"Li": 0.92, "Ca": 1.7, "Pb": 2.54, "F": -0.76}, "mean_basin_volumes_Å3": {"Li": 3.1, "Ca": 11.1, "Pb": 11.8, "F": 14.0}}, "ground_state": {"method": "r²SCAN", "program": "our DFT code", "energy_above_hull_meV_per_atom": 5, "magnetic_order": "none"}, "run_times": {"this_property": ["Our DFT code, r²SCAN single point with Bader charges (12 atoms, 256 k-points): 39 s on 4 vCPUs (Intel Xeon)."]}}